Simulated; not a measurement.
{"formula": "Na4TlY3O8", "space_group": "R-3m", "property": "refractive index and optical absorption", "method": {"name": "r²SCAN by independent particles, moved to HSE06's gap, without excitons, local fields, phonons or spin–orbit coupling", "program": "dft", "known_error": "In our tests on 54 crystals with direct gaps over 1.2 eV, it missed the refractive index measured below the gap by 3% on average, while Abbe numbers were about a quarter too high, and absorption near the edge was often only half the measured."}, "notes": ["If p, d or f levels of Tl form a band edge, spin–orbit coupling mixes them, which can brighten a weak or forbidden transition, though not one that parity forbids, and can shrink the spread between polarisations.", "The onsets share the error of HSE06's gap. In our tests on 150 semiconductors to which it gave 1 to 4 eV, HSE06 missed the measured gap by 0.3 eV on average, and was up to about 1 eV too narrow in ionic ones.", "The remaining notes are on the crystal's structure and ground state.", "The gap in r²SCAN is typically 20 to 30% too narrow, by our tests."], "structure": {"cell": {"a": 6.77, "c": 16.578}, "sites": [["Na", "3a", 0, 0, 0], ["Na", "9e", 0.5, 0, 0], ["Tl", "3b", 0, 0, 0.5], ["Y", "9d", 0.5, 0, 0.5], ["O", "6c", 0, 0, 0.2367], ["O", "18h", 0.164, 0.836, 0.093]], "relaxed_in": "r²SCAN", "starting_structure": "a calculated one from the Alexandria database"}, "values": {"refractive_index_at_long_wavelengths": 1.91, "electronic_permittivity": 3.63, "refractive_index_at_589_nm": 1.96, "refractive_index_at_589_nm_by_polarisation": {"across c": 2.0, "along c": 1.88}, "birefringence_at_long_wavelengths": 0.11, "birefringence_at_589_nm": 0.126, "abbe_number": 20, "onset_of_direct_absorption_at_1_per_μm_eV": 3.3, "onset_above_band_gap_eV": 0.32, "onset_of_direct_absorption_at_10_per_μm_eV": 4.01, "direct_absorption_at_589_nm_per_μm": 0, "efficiency_of_an_ideal_solar_cell_0.5_μm_thick_by_direct_absorption_percent": 2.1}, "ground_state": {"method": "r²SCAN", "program": "dft", "energy_above_hull_meV_per_atom": 23, "magnetic_order": "none"}, "notes_on_the_results": {"notes": ["Every transition is moved up by 0.85 eV, which makes the least direct gap 3.14 eV, as in HSE06. The band gap in HSE06 is 2.98 eV, and without phonons nothing is absorbed between the two. The calculated cell is nearly 4 copies of a smaller one, whose bands it folds together, so the least direct gap here may be an indirect gap of that smaller cell.", "The transition across r²SCAN's least direct gap, at Γ in this cell's folded zone, is forbidden or nearly so: its Kane energy 2|p|²/m is under 0.01 eV. The first transition at that point whose mean Kane energy is 1 eV or more lies 0.14 eV higher.", "Some polarisation reaches 1 per μm at 3.29 eV, and at 3.40 eV all of them do, a spread of 0.11 eV. By axis, it is first reached at 3.29 eV across c and 3.40 eV along c.", "Up to 10 eV, the mean ε₂, smoothed by 0.1 eV, has 5 peaks, of which the lowest in energy and the most prominent are 1.8 at 4.9 eV, 3.7 at 7.0 eV, 4.0 at 7.9 eV and 3.9 at 8.9 eV.", "Sunlight (AM1.5G) offers 2.0 mA/cm² above the band gap of 2.98 eV, of which a film 500 nm thick on a mirror, with no reflection at its front, absorbs 0.8 by direct transitions. With only the radiative loss of a perfect absorber with that gap, a film's efficiency would be 2.1%."]}, "run_times": {"this_property": ["HSE06 single point with band energies (16 atoms, 50 k-points, bands at 2 k-points): 22 s on 16 vCPUs (Intel Xeon).", "r²SCAN single point with independent-particle optics (16 atoms, 4×4×4 k-mesh, 128 bands, k·p interpolation between the k-points): 65 s on 4 vCPUs (Intel Xeon).", "r²SCAN single point with independent-particle optics (16 atoms, 4×4×4 k-mesh, 1 k-point for the optics, 39 empty bands): 21 s on 4 vCPUs (Intel Xeon).", "Together these used 12 vCPU-minutes."]}}